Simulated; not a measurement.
{"formula": "Be2Sn2As3P", "space_group": "C2", "property": "Seebeck coefficient against doping and temperature", "of": {"carriers": "electrons"}, "method": {"name": "Boltzmann equation at a constant relaxation time, on r²SCAN's bands with spin–orbit coupling", "program": "The DFT code and BoltzTraP2 26.3.1", "known_error": "In our tests on 18 doped crystals with gaps under 1 eV in r²SCAN, it missed 76 measured coefficients by 24 μV/K in the median, and nine in ten by under 100."}, "notes": ["BoltzTraP2 interpolated the bands from 542 k-points that symmetry leaves distinct, and misses further points near the edges by about 2 meV.", "Each mass is that of one parabolic band with as many electrons and the same conductivity or Seebeck coefficient. Those are of the electrons alone, and count the undoped crystal's own among them.", "The values without an axis are for grains of all orientations side by side. In so low a symmetry the axes are the conductivity's principal ones, which are found anew at each doping and temperature.", "While one sign of carrier conducts, the coefficient depends on how the relaxation time changes with energy, and not on its length. The second set of values has scattering in proportion to the density of states, which in doped crystals missed measurements by more, nearly always falling short, and sometimes had the wrong sign.", "Doping only moves the Fermi level in the static crystal's bands, which is crude at 10²¹ per cm³. Phonon drag and polarons are left out, and whether the crystal can be so doped or so heated isn't calculated."], "caution": "Some of these results are doubtful; see the notes after them.", "structure": {"cell": {"a": 12.473, "b": 5.562, "c": 5.561, "beta": 116.28}, "sites": [["Be", "4c", 0.1214, 0, 0.3804], ["Sn", "4c", 0.1241, 0.4876, 0.87], ["As", "2a", 0, 0.7955, 0], ["As", "4c", 0.2499, 0.7439, 0.6952], ["P", "2b", 0, 0.1954, 0.5]], "relaxed_in": "r²SCAN", "starting_structure": "a calculated one from the Open Quantum Materials Database"}, "values": {"net_doping_per_cm3": [1e+18, 1e+19, 1e+20, 1e+21], "seebeck_coefficient_microvolt_per_K": {"300 K": [-444, -251, -93, -50], "600 K": [-546, -350, -174, -94], "900 K": [-564, -430, -248, -132]}, "seebeck_coefficient_with_scattering_by_density_of_states_microvolt_per_K": {"300 K": [-385, -196, -50, -14], "600 K": [-476, -280, -104, -23], "900 K": [-453, -337, -152, -40]}, "seebeck_coefficient_by_axis_microvolt_per_K": {"best conducting": {"300 K": [-446, -253, -94, -46], "600 K": [-547, -351, -173, -87], "900 K": [-574, -426, -243, -124]}, "second": {"300 K": [-444, -251, -92, -48], "600 K": [-545, -349, -172, -90], "900 K": [-573, -427, -244, -127]}, "third": {"300 K": [-430, -234, -80, -76], "600 K": [-551, -357, -201, -132], "900 K": [-456, -476, -304, -173]}}, "conductivity_over_relaxation_time_1e18_per_ohm_m_s": {"300 K": [0.082, 0.81, 7.2, 53], "600 K": [0.072, 0.71, 6.6, 53], "900 K": [0.069, 0.63, 6.1, 52]}, "conductivity_over_relaxation_time_by_axis_1e18_per_ohm_m_s": {"best conducting": {"300 K": [0.11, 1.1, 10, 72], "600 K": [0.1, 1.0, 9.4, 71], "900 K": [0.097, 0.9, 8.5, 69]}, "second": {"300 K": [0.11, 1.1, 9.9, 69], "600 K": [0.098, 0.97, 8.9, 69], "900 K": [0.093, 0.86, 8.2, 67]}, "third": {"300 K": [0.019, 0.18, 1.3, 17], "600 K": [0.015, 0.15, 1.3, 18], "900 K": [0.018, 0.15, 1.5, 19]}}, "undoped_seebeck_coefficient_microvolt_per_K": {"600 K": -17, "900 K": -1}, "undoped_seebeck_coefficient_with_scattering_by_density_of_states_microvolt_per_K": {"600 K": 232, "900 K": 120}, "undoped_seebeck_coefficient_by_axis_microvolt_per_K": {"best conducting": {"600 K": -60, "900 K": -44}, "second": {"600 K": -146, "900 K": -95}, "third": {"600 K": 414, "900 K": 318}}, "undoped_conductivity_over_relaxation_time_1e18_per_ohm_m_s": {"600 K": 0.00069, "900 K": 0.027}, "undoped_conductivity_over_relaxation_time_by_axis_1e18_per_ohm_m_s": {"best conducting": {"600 K": 0.0009, "900 K": 0.034}, "second": {"600 K": 0.00084, "900 K": 0.032}, "third": {"600 K": 0.00034, "900 K": 0.014}}, "undoped_carriers_of_each_sign_per_cm3": {"600 K": 4900000000000000.0, "900 K": 2.1e+17}, "fermi_level_above_the_conduction_band_bottom_eV": {"300 K": [-0.07, 0.0, 0.1, 0.35], "600 K": [-0.2, -0.07, 0.07, 0.34], "900 K": [-0.35, -0.17, 0.02, 0.31]}, "conductivity_mass_in_electron_masses": {"300 K": [0.34, 0.35, 0.39, 0.54], "600 K": [0.39, 0.4, 0.43, 0.54], "900 K": [0.44, 0.44, 0.47, 0.54]}, "seebeck_mass_in_electron_masses": {"300 K": [0.68, 0.68, 0.71, 1.7], "600 K": [0.75, 0.76, 0.83, 1.7], "900 K": [0.94, 0.95, 1.0, 1.7]}, "highest_power_factor_over_relaxation_time_1e10_W_per_m_K2_s": {"300 K": 13, "600 K": 46, "900 K": 90}, "doping_at_that_power_factor_per_cm3": {"300 K": 1e+21, "600 K": 1e+21, "900 K": 1e+21}, "seebeck_coefficient_at_that_power_factor_microvolt_per_K": {"300 K": -50, "600 K": -94, "900 K": -132}, "with_a_coefficient_of_at_least_100_microvolt_per_K": {"highest_power_factor_over_relaxation_time_1e10_W_per_m_K2_s": {"300 K": 6.7, "600 K": 39}, "doping_at_that_power_factor_per_cm3": {"300 K": 4e+19, "600 K": 7e+20}, "seebeck_coefficient_at_that_power_factor_microvolt_per_K": {"300 K": -144, "600 K": -100}}, "gap_of_these_bands_eV": 0.91}, "ground_state": {"method": "r²SCAN", "program": "dft", "energy_above_hull_meV_per_atom": 3, "magnetic_order": "none"}, "notes_on_the_results": {"notes": ["The undoped crystal's own electrons and holes change the coefficient by 10 μV/K or more up to 10¹⁸ per cm³ at 900 K, and the second set's often at heavier doping and lower temperature too. Those values hang on the gap, and on giving electrons and holes the same relaxation time. r²SCAN usually makes a gap too narrow. HSE06 gives these bands a gap of 1.26 eV.", "The bands have a gap of 0.91 eV, against a gap of 0.99 eV without spin–orbit coupling.", "Within 0.3 eV of their bottom, the conduction bands have minima at a point near k = (0.72, 0, 0) (2 valleys), at Γ (one valley, 0.26 eV higher) and at the zone-boundary point k = (0.5, 0.5, −0.5) (2 valleys, 0.26 eV higher). Here k is in the reciprocal axes of the conventional cell. Valleys with a barrier of under 15 meV between them count as one.", "The undoped values hang on the gap, and the coefficient above all on the assumption that electrons and holes have the same relaxation time. At 600 and 900 K the two sets disagree even in its sign, so the bands alone don't settle it. At 600 K they hold only for a perfect crystal, since a real one's defects can outnumber so few carriers. At 300 K the gap is too wide for the sums to give them.", "The highest power factor is sought among the dopings of 10¹⁷ to 10²¹ per cm³ that give the coefficient the carriers' own sign, and leave the Fermi level within 0.5 eV of the gap. At 300, 600 and 900 K it is still rising at one of those limits. At 300 and 600 K its coefficient is under 100 μV/K in size, so the carriers' own conduction of heat would leave a poor thermoelectric.", "The remaining notes are on the crystal's structure and ground state.", "At its size, the gap in r²SCAN is typically 20 to 40% too narrow, by our tests, and can be under half the real one."]}, "run_times": {"this_property": ["r²SCAN+SOC single point with band energies, 3 runs (8 atoms, 135 k-points): from 23 s (bands at 72 k-points) to 63 s (bands at 263 k-points) on 16 vCPUs (AMD EPYC), summing to 2.2 min.", "BoltzTraP2, band interpolation and Boltzmann transport (8 atoms, 16 bands, 542 irreducible k-points): 9 s on 4 vCPUs (Intel Xeon).", "BoltzTraP2, band interpolation and search for valleys (8 atoms, 16 bands, 542 irreducible k-points): 6 s on 4 vCPUs (Intel Xeon).", "Together these used 37 vCPU-minutes."]}}